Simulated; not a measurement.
{"formula": "Co5IrGa6", "space_group": "Cmmm", "property": "orbital make-up of the electronic states", "method": {"name": "r²SCAN, with Löwdin's projections of the states", "program": "our DFT code", "known_error": "In our tests on 61 crystals, our DFT code and VASP agreed within 0.05 eV on a centre and 1 point on a share nine times in ten, but another choice of orbitals often changes a share by 10 to 60% of itself, and typically moves a centre by 0.1 eV, or by 0.3 for an early metal's d and 0.7 for a metal's p."}, "notes": ["Our DFT code projects the states on free atoms' orbitals, made orthogonal by Löwdin's method, and our own script averages over energy, so counts and shares are approximate.", "A shell's centre is the mean energy of the middle 80% of its filled states, over all its element's atoms, and its marks are the means around their 10% and 90% points. Its count includes its share of the bonds, so a formally empty shell has one too.", "Energies are from the Fermi level, and states are counted down to −12 eV, or −17 for Ga 4s and Ga 4p. A shell may have gaps between its marks, so its centre is a mean and needn't be a level. Weight in a distant band can pull a mark far out, and the centre too.", "Densities of states are of both spins, and are converged to about 5%, except beside narrow peaks and in dips. Those at the Fermi level are averaged over about 0.1 eV, so beside a steep edge they take in its tail.", "The rest of the states lies in shells that aren't named, such as most elements' outer s, or in no orbital, as between the atoms. Most metals' empty p shells aren't projected on, so their neighbours' counts and shares take in part of that weight.", "These states are calculated without spin–orbit coupling, which would split Ir 5d.", "The remaining notes are on the crystal's structure and ground state.", "r²SCAN puts the magnetic metals Cr, Fe and Co too low in energy beside many of their compounds, so one that has been made can seem unstable, most of all where that element is among its competing phases.", "r²SCAN can give a metal moments that are too large, or that the real one lacks, and can choose the wrong order."], "values": {"filled_shells": {"Co 3d": {"electrons_per_atom": 8.0, "centre_eV": -1.78, "lower_mark_eV": -3.8, "upper_mark_eV": -0.7}, "Ir 5d": {"electrons_per_atom": 8.1, "centre_eV": -3.39, "lower_mark_eV": -6.2, "upper_mark_eV": -1.1}, "Ga 4s": {"electrons_per_atom": 1.0, "centre_eV": -7.91, "lower_mark_eV": -10.9, "upper_mark_eV": -4.5}, "Ga 4p": {"electrons_per_atom": 2.3, "centre_eV": -4.71, "lower_mark_eV": -9.3, "upper_mark_eV": -1.5}}, "states_at_the_fermi_level_per_eV_per_atom": 0.27, "mean_states_per_eV_per_atom_in_ranges_from_the_fermi_level": {"−1.5 to 0 eV": 1.2, "−0.3 to 0 eV": 0.38, "0 to 0.3 eV": 0.26, "0 to 1.5 eV": 0.43}, "shares_at_the_fermi_level_percent": {"Co 3d": 63, "Ga 4p": 20, "Ir 5d": 7, "Ga 4s": 2, "the rest": 8}, "states_at_the_fermi_level_per_eV_per_atom_of_its_element": {"Co 3d": 0.41, "Ir 5d": 0.24, "Ga 4s": 0.011, "Ga 4p": 0.11}}, "structure": {"cell": {"a": 4.119, "b": 12.353, "c": 5.71}, "sites": [["Co", "2a", 0, 0, 0], ["Co", "4i", 0, 0.3327, 0], ["Co", "4j", 0, 0.334, 0.5], ["Ir", "2d", 0, 0, 0.5], ["Ga", "4l", 0, 0.5, 0.2381], ["Ga", "8n", 0, 0.1705, 0.2455]], "relaxed_in": "r²SCAN", "starting_structure": "a calculated one from the Alexandria database"}, "ground_state": {"method": "r²SCAN", "program": "our DFT code", "energy_above_hull_meV_per_atom": 24, "magnetic_order": "ferrimagnetic"}, "notes_on_the_results": {"notes": ["Within 1.5 eV of the Fermi level the density of states, per eV and atom and averaged over about 0.1 eV, is highest (1.92) at −1.40 eV. It stays above half of that from −2.12 to −0.63 eV, which reaches beyond those 1.5 eV. Within 1.5 eV of the Fermi level it is lowest (0.26) at +0.15 eV."]}, "run_times": {"this_property": ["Our DFT code, r²SCAN single point with density of states (12 atoms, 486 k-points, 3,468-point k-mesh for the density of states, spin-polarised): 2.3 min on 16 vCPUs (AMD EPYC)."]}}